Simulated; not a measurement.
{"formula": "WOF4", "space_group": "I4", "property": "point defect", "of": {"defect": "interstitial F"}, "method": {"name": "DD-RSH-CAM supercell at one k-point, with the atoms held where r²SCAN+rVV10 left them after a search in PBEsol, and corrected for its size", "program": "VASP 6.6.1, with our DFT code for the band gap and the permittivities, and pydefect 0.10.1 for the correction"}, "notes": ["Charges from +3 to −1 were calculated, in a supercell of 60 atoms whose images lie 9.8 Å apart. There, at one mean-value k-point, away from Γ, VASP relaxed 16 defect structures with PBEsol, and then, with r²SCAN+rVV10, the best at each charge that the defect held. A relaxation stops, often at its first step in the second functional, once it is predicted to gain under 4 meV more in the first or 8 meV in the second, and that gain is counted. One that runs out of steps may have up to 50 meV left. The size correction (after Kumagai and Oba) uses a static permittivity of 4.0 to 5.6 by axis.", "Each charge's spin was chosen at a k-point that splits degenerate levels, and in PBEsol unless another came close there, so a higher one may be the true one. Only its likeliest places were calculated, so a lower one may have been missed. Only the nearest neighbours are listed, so longer bonds may be left out.", "The remaining notes are on the crystal's structure and ground state.", "In a wide-gap oxide of Ti, V, Nb, Ta, Mo or W, the gap in r²SCAN+rVV10 is typically 0 to 15% below the measured edge of absorption, by our tests.", "With spin–orbit coupling a gap in r²SCAN+rVV10 is usually too narrow, so it needn't be nearer the real one than the gap without."], "caution": "Some of these results are doubtful; see the notes after them.", "values": {"host_band_gap_eV": 9.04, "stable_charges": null, "transition_levels": [{"charges": "+2/0", "above_valence_band_eV": null, "below_conduction_band_eV": null}, {"charges": "0/-1", "above_valence_band_eV": 5.43, "below_conduction_band_eV": 3.61}]}, "structure": {"cell": {"a": 6.317, "c": 3.955}, "sites": [["W", "2a", 0, 0, 0], ["O", "2a", 0, 0, 0.4346], ["F", "8c", 0.0857, 0.2746, 0.9186]], "relaxed_in": "r²SCAN+rVV10", "starting_structure": "a calculated one from the Materials Project"}, "ground_state": {"method": "r²SCAN+rVV10", "program": "our DFT code", "energy_above_hull_meV_per_atom": 0, "magnetic_order": "none"}, "notes_on_the_results": {"notes": ["VASP then ran DD-RSH-CAM on five of the defect's structures and on the perfect cell, with the atoms held. Those are the states that were stable in r²SCAN or might become so, and the hybrid hasn't tested any other charge. The valence-band top is the perfect cell's highest level, moved by r²SCAN's step from its k-point to the true top, and the gap of 9.0 eV is DD-RSH-CAM's by our DFT code. These values leave out spin–orbit coupling, which narrows the ground state's gap by 0.13 eV. DD-RSH-CAM's share of exact exchange falls from 100% at short range to 37% at long range, which is the inverse of the crystal's electronic permittivity, and is half way between at 0.3 Å. Where a band edge is made of d levels whose shell isn't full, DD-RSH-CAM's gap can be far too wide: by 1 to 3 eV in the monoxides from MnO to NiO (Liu et al., 2020, J. Phys.: Condens. Matter 32, 015502). In our tests it is 0.7 eV too wide in TiO₂, whose shell is empty, and in LiCoO₂, whose cobalt has no moment, it is 6.5 eV where HSE06 gives 4.2.", "At a charge of +1 it was run only without spin, between two states that have spin. So a lower state there may have been missed, and the level that skips it isn't settled.", "As the Fermi level rises through the gap, the defect's charge seems to go from +2 to 0, then −1. (+2/0) isn't settled, and came out 3.52 eV above the valence-band top and 5.52 eV below the conduction-band bottom. It takes more than one electron at once (negative U), and there the charge +1 lies 0.38 eV higher. (0/−1) lies 5.43 eV above the valence-band top and 3.61 eV below the conduction-band bottom.", "Counting from the valence-band top, the study from r²SCAN+rVV10's energies, in HSE06's gap of 6.3 eV, has (+2/+1) at 1.52 eV; (+1/0) at 1.66 eV; (0/−1) at 3.34 eV. That puts (+2/+1) 4.76 eV, (+1/0) 4.62 eV and (0/−1) 2.94 eV below HSE06's conduction-band bottom.", "At a charge of −1, it has 1 W at 1.87 Å and 1 F at 2.24 Å, and one F atom has moved 0.8 Å away from it. At a charge of 0, with one unpaired electron and 72% of the atoms' spin on one O, it has 1 W at 1.90 Å, 1 O at 2.01 Å and 1 F at 2.25 Å, and one F atom has moved 0.8 Å away from it. At a charge of +2, with one unpaired electron and 89% of the atoms' spin on one O, it has 1 O at 1.35 Å, and 2 W atoms have moved 0.7 to 0.8 Å off their sites.", "At a charge of +2, DD-RSH-CAM leaves a force of 3.3 eV/Å, net of any in the perfect cell, on an atom, so that state might gain up to some tenths of an eV by relaxing."], "on_the_method": {"known_error": "This sort of defect wasn't checked systematically, but donors' levels deeper than 0.1 eV were 0.4 eV from measured ones on average, and anion vacancies' 0.2 eV."}}, "run_times": {"this_property": ["Our DFT code, r²SCAN DFPT permittivity and Born charges with their ground state (6 atoms, 108 k-points, further k-points of its own for the field's response): 20 s on 4 vCPUs (AMD EPYC).", "Our DFT code, RPA@r²SCAN dielectric matrix at one q-point with its ground state (6 atoms, 2×2×2 k-mesh, 708 empty bands, 150 eV screening cutoff): 11 s on 4 vCPUs (Intel Xeon).", "Our DFT code, DD-RSH-CAM single point (6 atoms, 81 k-points): 14 s on 16 vCPUs (AMD EPYC).", "Our DFT code, DD-RSH-CAM's screened stand-in single point with band energies (6 atoms, 81 k-points, bands at 5 k-points): 22 s on 16 vCPUs (Intel Xeon).", "Our DFT code, r²SCAN single point, 2 runs (6 atoms): 5 s (108 k-points) and 9 s (500 k-points) on 4 vCPUs (AMD EPYC).", "Our DFT code, r²SCAN single point with band energies, 3 runs (6 atoms, 108 k-points): from 6 s (bands at 59 k-points) to 10 s (bands at 113 k-points) on 4 vCPUs (AMD EPYC), summing to 22 s.", "Our DFT code, HSE06 single point with band energies (6 atoms, 81 k-points, bands at 5 k-points): 18 s on 16 vCPUs (AMD EPYC).", "Our DFT code, r²SCAN single point with band energies (6 atoms, 360 k-points, bands at 4 k-points): 7 s on 4 vCPUs (AMD EPYC).", "Our DFT code, r²SCAN DFPT Γ-point phonons, permittivity and Born charges with their ground state (6 atoms, 108 k-points, further k-points of its own for the field's response): 46 s on 4 vCPUs (Intel Xeon Platinum 8223CL).", "pydefect, finite-size charge corrections, 22 runs: 2 to 4 s each on 4 vCPUs, summing to 49 s.", "Its runs, timed or not, include those on the perfect crystal, and the semilocal search for the defect's structures."]}}